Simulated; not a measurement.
{"formula": "BaDyCo4O7", "space_group": "Cmc2_1", "property": "electric field gradients and quadrupole couplings", "method": {"name": "r²SCAN+U (U = 2.3 eV on Co)", "program": "our DFT code", "known_error": "In our tests on 74 crystals, none a known magnet or with a U, 83 quadrupole couplings lay typically 10% from the measured ones, but small ones can be far off, and in four salts with nearly degenerate d orbitals Fe's Mössbauer splittings were mostly 1.6 to 3 times too large."}, "notes": ["The gradients are for atoms at rest. Vzz is the tensor's principal value of largest size. A coupling is the size of eQVzz/h, for the isotope's tabulated quadrupole moment Q (Stone, IAEA, INDC(NDS)-0833, 2021). A site's number counts its element's sites in the structure's order.", "The gradients are those of the magnetic state, whose order, uneven filling of the orbitals or slight distortion can give a site a gradient or an asymmetry that the structure's symmetry forbids. Where it makes a site's atoms differ, the largest is given. An NQR line leaves out the hyperfine field of that order, which would split it.", "Any hyperfine field from the 4f moments of Dy is left out.", "The remaining notes are on the crystal's structure and ground state.", "Dy is calculated as trivalent, with its 4f electrons held in the core, so their moment and levels are left out. Its PAW file is pslibrary's, regenerated with an added f projector that was set by agreement with VASP.", "In our tests on oxides, the gap in r²SCAN with a U missed measured ones by 0.5 eV on average, and was about as often too wide as too narrow.", "r²SCAN+U can choose the wrong magnetic order, or give one to a crystal that really has none.", "With a U, an order of the d orbitals can distort a crystal far more than it really does."], "caution": "Some of these results are doubtful; see the notes after them.", "structure": {"cell": {"a": 6.335, "b": 10.941, "c": 10.29}, "sites": [["Ba", "4a", 0, 0.1832, 0], ["Dy", "4a", 0, 0.1533, 0.3688], ["Co", "4a", 0, 0.3411, 0.6764], ["Co", "4a", 0, 0.4984, 0.4388], ["Co", "8b", 0.2458, 0.098, 0.6917], ["O", "4a", 0, 0.0327, 0.7812], ["O", "4a", 0, 0.3352, 0.4851], ["O", "4a", 0, 0.4923, 0.2556], ["O", "8b", 0.2299, 0.4118, 0.0014], ["O", "8b", 0.235, 0.2286, 0.2298]], "relaxed_in": "r²SCAN+U (U = 2.3 eV on Co)", "starting_structure": "a calculated one from the Materials Project"}, "values": {"sites": {"Ba": {"Vzz_1e21_V_per_m2": -12.5, "asymmetry": 0.59, "isotope": "137Ba", "quadrupole_coupling_size_MHz": 71.1, "highest_NQR_line_MHz": 37.6}, "Dy": {"Vzz_1e21_V_per_m2": null}, "Co1": {"Vzz_1e21_V_per_m2": 4.77, "asymmetry": 0.31, "Vzz_axis": "at 61° to its shortest bond (to O)", "isotope": "59Co", "quadrupole_coupling_size_MHz": 48.4, "highest_NQR_line_MHz": 10.3}, "Co2": {"Vzz_1e21_V_per_m2": 16.2, "asymmetry": 0.06, "Vzz_axis": "at 49° to its shortest bond (to O)", "isotope": "59Co", "quadrupole_coupling_size_MHz": 164, "highest_NQR_line_MHz": 35.2}, "Co3": {"Vzz_1e21_V_per_m2": 3.06, "asymmetry": 0.4, "Vzz_axis": "at 47° to its shortest bond (to O)", "isotope": "59Co", "quadrupole_coupling_size_MHz": 31.0, "highest_NQR_line_MHz": 6.54}, "O1": {"Vzz_1e21_V_per_m2": -2.98, "asymmetry": 0.62, "isotope": "17O", "quadrupole_coupling_size_MHz": 1.85, "highest_NQR_line_MHz": 0.52}, "O2": {"Vzz_1e21_V_per_m2": -3.32, "asymmetry": 0.79, "isotope": "17O", "quadrupole_coupling_size_MHz": 2.05, "highest_NQR_line_MHz": 0.563}, "O3": {"Vzz_1e21_V_per_m2": -1.92, "asymmetry": 0.93, "isotope": "17O", "quadrupole_coupling_size_MHz": 1.19, "highest_NQR_line_MHz": 0.317}, "O4": {"Vzz_1e21_V_per_m2": 3.51, "asymmetry": 0.11, "isotope": "17O", "quadrupole_coupling_size_MHz": 2.17, "highest_NQR_line_MHz": 0.65}, "O5": {"Vzz_1e21_V_per_m2": 2.71, "asymmetry": 0.95, "isotope": "17O", "quadrupole_coupling_size_MHz": 1.68, "highest_NQR_line_MHz": 0.448}}}, "ground_state": {"method": "r²SCAN+U", "program": "our DFT code", "energy_above_hull_meV_per_atom": 11, "magnetic_order_without_4f_moments": "antiferromagnetic"}, "notes_on_the_results": {"notes": ["In 10²¹ V/m², Vzz comes out as +3.76 (asymmetry 0.16) at Dy. That isn't given as a value, since the 4f electrons are frozen as a round shell, which leaves out their own gradient.", "By Löwdin's projections, Co1's d orbitals hold 7.27 electrons, and dxy + dx²−y² − (dxz + dyz)/2 − dz² is +0.04, with z along the axis of Vzz; Co2's d orbitals hold 7.00 electrons, and dxy + dx²−y² − (dxz + dyz)/2 − dz² is +0.63, with z along the axis of Vzz; Co3's d orbitals hold 7.27 electrons, and dxy + dx²−y² − (dxz + dyz)/2 − dz² is +0.05, with z along the axis of Vzz. These counts move charge from anions to cations, so they compare only between sites with like neighbours, and to about 0.03 electron. A positive imbalance makes Vzz more positive, but uneven p orbitals, which aren't counted, often outweigh it.", "Where the asymmetry is near 1, Vzz's sign and axis say little.", "The remaining notes are on the crystal's structure and ground state.", "The crystal's relaxation began in space group P6_3mc with 26 atoms in the primitive cell, and didn't keep that symmetry.", "The electrons with a U may settle in several states, and this is the lowest that a search found in this cell."]}, "run_times": {"this_property": ["Our DFT code, r²SCAN+U single point with electric field gradients (52 atoms, 54 k-points, spin-polarised): 2.3 min on 16 vCPUs (AMD EPYC).", "Our DFT code, r²SCAN+U single point (52 atoms, 54 k-points, spin-polarised): 2.9 min on 16 vCPUs (AMD EPYC).", "Together these used 84 vCPU-minutes."]}}